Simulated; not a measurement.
{"material": "amorphous Y₀.₉Be₀.₁O₁.₄₅ on GaN", "family": "amorphous insulators on GaN and silicon carbide", "design": {"channel": "GaN", "host": "Y", "guest": "Be", "share": 0.1, "nitrogen": 0}, "what": "one periodic stack of amorphous Y₀.₉Be₀.₁O₁.₄₅ and GaN(0001), with two interfaces", "formula": "Be4Ga120Y38H18N120O70", "method": "Quenched from the melt with the learned potential PET-MAD, and partly relaxed in r²SCAN with the channel's inner planes held. The barriers use this stack's line-up, HSE06 edges for the channel, and dielectric-dependent PBE0 edges for the vibrating glass. The channel is two mirrored halves, whose backs are capped with hydrogen and face each other across a gap.", "check_against_measurements": {"summary": "Barriers for holes were compared with 18 photoemission values from three groups, mostly of simple oxides on GaN. A change of insulator within one group's values was 0.63 eV off, against 1.03 eV for predicting no change, but among the metal oxides alone it was hardly better than predicting no change. Barriers for electrons failed the same check (1.6 eV off, no better than no change), and oxynitrides, the interface's own dipole and the other properties are unchecked.", "properties": {"barrier for holes": {"bar": "missed, with an error in a change of 0.63 eV, where 0.5 was allowed and predicting no change gives 1.03", "least_change_taken_as_resolved": "0.65 eV"}}, "failed": {"barrier for electrons": "an error in a change of 1.63 eV, against a bar of 0.50 and 1.60 for predicting no change"}}, "known_limit": "Against 12 measured cases on GaN and SiC, ten of this method's conduction edges were within about 0.8 eV, as often high as low. MgO's was about 3 eV too low, and that of an oxide of Al and Ti 1.5 eV too high. So a change in the barrier for electrons between insulators was no better than predicting none.", "caveats": ["By our own rule, a cell is partly crystallised if its cations' strongest Bragg peak is over half a perfect crystal's. Glassy ones have 0.15 to 0.4 of it, and some lie between.", "The hybrid's gaps of these glasses can miss those of real films by about 2 eV either way. Silica's is 9.9 eV against a measured 8.9 (Afanas'ev and Stesmans, 2000), and MgO's barriers on GaN are 2.3 eV for holes and 0.1 for electrons, against a measured 1.2 and 2.8 (Supardan and colleagues, 2019)."], "quench_ps": 13.8, "partly_crystallised": false, "strongest_bragg_peak_of_the_cations": 0.268, "barriers_ev": {"electrons": 1.299, "holes": 1.265}, "r2scan_gap_at_one_k_point_ev": 2.425, "largest_force_left_ev_angstrom": 0.031, "structure_from_learned_potential": {"lattice_angstrom": [[9.567, 5.524, 0.0], [-9.567, 5.524, 0.0], [0.0, 0.0, 45.865]], "sites_fractional": [["Ga", 0.0005, 0.4923, 0.6124], ["Ga", 0.1682, 0.8305, 0.611], ["Ga", 0.0025, 0.0007, 0.6122], ["Ga", 0.1704, 0.333, 0.6092], ["Ga", 0.3369, 0.6655, 0.6123], ["Ga", 0.3336, 0.1651, 0.6111], ["Ga", 0.5069, 0.5003, 0.6122], ["Ga", 0.6673, 0.8326, 0.6126], ["Ga", 0.4987, 0.0, 0.6121], ["Ga", 0.6631, 0.3275, 0.6127], ["Ga", 0.8343, 0.6621, 0.6131], ["Ga", 0.8352, 0.1688, 0.6085], ["N", 0.1669, 0.6622, 0.5988], ["N", 0.3325, 0.9975, 0.5968], ["N", 0.1671, 0.1645, 0.5971], ["N", 0.3395, 0.5015, 0.5978], ["N", 0.5013, 0.8332, 0.5984], ["N", 0.4993, 0.3319, 0.5977], ["N", 0.6717, 0.6684, 0.5983], ["N", 0.8341, 0.9975, 0.5978], ["N", 0.6643, 0.163, 0.5972], ["N", 0.8352, 0.4967, 0.5987], ["N", 0.0004, 0.831, 0.5988], ["N", 0.0049, 0.3345, 0.5957], ["Ga", 0.1666, 0.6656, 0.5556], ["Ga", 0.3335, 0.9998, 0.5548], ["Ga", 0.1666, 0.1659, 0.5548], ["Ga", 0.3348, 0.5007, 0.5552], ["Ga", 0.5004, 0.8337, 0.5556], ["Ga", 0.5, 0.3333, 0.5553], ["Ga", 0.6676, 0.6671, 0.5556], ["Ga", 0.8334, 0.999, 0.5552], ["Ga", 0.6656, 0.1662, 0.555], ["Ga", 0.8337, 0.4996, 0.5558], ["Ga", 0.9997, 0.8328, 0.5557], ["Ga", 0.0008, 0.3342, 0.5541], ["N", 0.0, 0.5, 0.5412], ["N", 0.1667, 0.8333, 0.5412], ["N", 0.0, 0.0, 0.5412], ["N", 0.1667, 0.3333, 0.5412], ["N", 0.3333, 0.6667, 0.5412], ["N", 0.3333, 0.1667, 0.5412], ["N", 0.5, 0.5, 0.5412], ["N", 0.6667, 0.8333, 0.5412], ["N", 0.5, 0.0, 0.5412], ["N", 0.6667, 0.3333, 0.5412], ["N", 0.8333, 0.6667, 0.5412], ["N", 0.8333, 0.1667, 0.5412], ["Ga", 0.0, 0.5, 0.4985], ["Ga", 0.1667, 0.8333, 0.4985], ["Ga", 0.0, 0.0, 0.4985], ["Ga", 0.1667, 0.3333, 0.4985], ["Ga", 0.3333, 0.6667, 0.4985], ["Ga", 0.3333, 0.1667, 0.4985], ["Ga", 0.5, 0.5, 0.4985], ["Ga", 0.6667, 0.8333, 0.4985], ["Ga", 0.5, 0.0, 0.4985], ["Ga", 0.6667, 0.3333, 0.4985], ["Ga", 0.8333, 0.6667, 0.4985], ["Ga", 0.8333, 0.1667, 0.4985], ["N", 0.1667, 0.6667, 0.4845], ["N", 0.3333, 1.0, 0.4845], ["N", 0.1667, 0.1667, 0.4845], ["N", 0.3333, 0.5, 0.4845], ["N", 0.5, 0.8333, 0.4845], ["N", 0.5, 0.3333, 0.4845], ["N", 0.6667, 0.6667, 0.4845], ["N", 0.8333, 1.0, 0.4845], ["N", 0.6667, 0.1667, 0.4845], ["N", 0.8333, 0.5, 0.4845], ["N", 0.0, 0.8333, 0.4845], ["N", 1.0, 0.3333, 0.4845], ["Ga", 0.1667, 0.6667, 0.4419], ["Ga", 0.3333, 1.0, 0.4419], ["Ga", 0.1667, 0.1667, 0.4419], ["Ga", 0.3333, 0.5, 0.4419], ["Ga", 0.5, 0.8333, 0.4419], ["Ga", 0.5, 0.3333, 0.4419], ["Ga", 0.6667, 0.6667, 0.4419], ["Ga", 0.8333, 1.0, 0.4419], ["Ga", 0.6667, 0.1667, 0.4419], ["Ga", 0.8333, 0.5, 0.4419], ["Ga", 0.0, 0.8333, 0.4419], ["Ga", 1.0, 0.3333, 0.4419], ["N", 0.0, 0.5, 0.4279], ["N", 0.1667, 0.8333, 0.4279], ["N", 0.0, 0.0, 0.4279], ["N", 0.1667, 0.3333, 0.4279], ["N", 0.3333, 0.6667, 0.4279], ["N", 0.3333, 0.1667, 0.4279], ["N", 0.5, 0.5, 0.4279], ["N", 0.6667, 0.8333, 0.4279], ["N", 0.5, 0.0, 0.4279], ["N", 0.6667, 0.3333, 0.4279], ["N", 0.8333, 0.6667, 0.4279], ["N", 0.8333, 0.1667, 0.4279], ["Ga", 0.0, 0.5, 0.3852], ["Ga", 0.1667, 0.8333, 0.3852], ["Ga", 0.0, 0.0, 0.3852], ["Ga", 0.1667, 0.3333, 0.3852], ["Ga", 0.3333, 0.6667, 0.3852], ["Ga", 0.3333, 0.1667, 0.3852], ["Ga", 0.5, 0.5, 0.3852], ["Ga", 0.6667, 0.8333, 0.3852], ["Ga", 0.5, 0.0, 0.3852], ["Ga", 0.6667, 0.3333, 0.3852], ["Ga", 0.8333, 0.6667, 0.3852], ["Ga", 0.8333, 0.1667, 0.3852], ["N", 0.1667, 0.6667, 0.3713], ["N", 0.3333, 1.0, 0.3713], ["N", 0.1667, 0.1667, 0.3713], ["N", 0.3333, 0.5, 0.3713], ["N", 0.5, 0.8333, 0.3713], ["N", 0.5, 0.3333, 0.3713], ["N", 0.6667, 0.6667, 0.3713], ["N", 0.8333, 1.0, 0.3713], ["N", 0.6667, 0.1667, 0.3713], ["N", 0.8333, 0.5, 0.3713], ["N", 0.0, 0.8333, 0.3713], ["N", 1.0, 0.3333, 0.3713], ["H", 0.3333, 1.0, 0.349], ["H", 0.1667, 0.1667, 0.349], ["H", 0.3333, 0.5, 0.349], ["H", 0.5, 0.8333, 0.349], ["H", 0.6667, 0.6667, 0.349], ["H", 0.6667, 0.1667, 0.349], ["H", 0.8333, 0.5, 0.349], ["H", 0.0, 0.8333, 0.349], ["H", 1.0, 0.3333, 0.349], ["Ga", 0.9985, 0.5044, 0.9997], ["Ga", 0.1718, 0.8387, 0.9988], ["Ga", 0.0079, 0.0013, 0.9986], ["Ga", 0.1632, 0.3305, 0.9985], ["Ga", 0.3303, 0.665, 0.9981], ["Ga", 0.3392, 0.1774, 0.0011], ["Ga", 0.4985, 0.5088, 0.0003], ["Ga", 0.6685, 0.839, 0.0091], ["Ga", 0.5035, 0.008, 0.9973], ["Ga", 0.6701, 0.3394, 0.9995], ["Ga", 0.8307, 0.6722, 0.9989], ["Ga", 0.8331, 0.166, 0.0004], ["N", 0.1684, 0.6711, 0.0136], ["N", 0.3374, 0.0059, 0.0131], ["N", 0.168, 0.1691, 0.0144], ["N", 0.3284, 0.4997, 0.0136], ["N", 0.4984, 0.8367, 0.0129], ["N", 0.5063, 0.3444, 0.0142], ["N", 0.6672, 0.671, 0.0155], ["N", 0.8403, 0.0022, 0.0147], ["N", 0.6673, 0.1703, 0.0137], ["N", 0.833, 0.5065, 0.0137], ["N", 0.0023, 0.8337, 0.0134], ["N", 0.9978, 0.3354, 0.0135], ["Ga", 0.1667, 0.6673, 0.0561], ["Ga", 0.3336, 0.0005, 0.056], ["Ga", 0.1669, 0.1674, 0.0565], ["Ga", 0.3321, 0.4995, 0.0561], ["Ga", 0.4969, 0.8336, 0.0569], ["Ga", 0.5014, 0.3348, 0.0565], ["Ga", 0.667, 0.6649, 0.0579], ["Ga", 0.837, 0.0026, 0.0577], ["Ga", 0.6664, 0.1672, 0.0562], ["Ga", 0.8335, 0.5007, 0.0562], ["Ga", 0.0006, 0.8333, 0.0559], ["Ga", 0.0005, 0.3343, 0.0561], ["N", 0.0, 0.5, 0.0706], ["N", 0.1667, 0.8333, 0.0706], ["N", 0.0, 0.0, 0.0706], ["N", 0.1667, 0.3333, 0.0706], ["N", 0.3333, 0.6667, 0.0706], ["N", 0.3333, 0.1667, 0.0706], ["N", 0.5, 0.5, 0.0706], ["N", 0.6667, 0.8333, 0.0706], ["N", 0.5, 0.0, 0.0706], ["N", 0.6667, 0.3333, 0.0706], ["N", 0.8333, 0.6667, 0.0706], ["N", 0.8333, 0.1667, 0.0706], ["Ga", 0.0, 0.5, 0.1133], ["Ga", 0.1667, 0.8333, 0.1133], ["Ga", 0.0, 0.0, 0.1133], ["Ga", 0.1667, 0.3333, 0.1133], ["Ga", 0.3333, 0.6667, 0.1133], ["Ga", 0.3333, 0.1667, 0.1133], ["Ga", 0.5, 0.5, 0.1133], ["Ga", 0.6667, 0.8333, 0.1133], ["Ga", 0.5, 0.0, 0.1133], ["Ga", 0.6667, 0.3333, 0.1133], ["Ga", 0.8333, 0.6667, 0.1133], ["Ga", 0.8333, 0.1667, 0.1133], ["N", 0.1667, 0.6667, 0.1272], ["N", 0.3333, 1.0, 0.1272], ["N", 0.1667, 0.1667, 0.1272], ["N", 0.3333, 0.5, 0.1272], ["N", 0.5, 0.8333, 0.1272], ["N", 0.5, 0.3333, 0.1272], ["N", 0.6667, 0.6667, 0.1272], ["N", 0.8333, 1.0, 0.1272], ["N", 0.6667, 0.1667, 0.1272], ["N", 0.8333, 0.5, 0.1272], ["N", 0.0, 0.8333, 0.1272], ["N", 1.0, 0.3333, 0.1272], ["Ga", 0.1667, 0.6667, 0.1699], ["Ga", 0.3333, 1.0, 0.1699], ["Ga", 0.1667, 0.1667, 0.1699], ["Ga", 0.3333, 0.5, 0.1699], ["Ga", 0.5, 0.8333, 0.1699], ["Ga", 0.5, 0.3333, 0.1699], ["Ga", 0.6667, 0.6667, 0.1699], ["Ga", 0.8333, 1.0, 0.1699], ["Ga", 0.6667, 0.1667, 0.1699], ["Ga", 0.8333, 0.5, 0.1699], ["Ga", 0.0, 0.8333, 0.1699], ["Ga", 1.0, 0.3333, 0.1699], ["N", 0.0, 0.5, 0.1838], ["N", 0.1667, 0.8333, 0.1838], ["N", 0.0, 0.0, 0.1838], ["N", 0.1667, 0.3333, 0.1838], ["N", 0.3333, 0.6667, 0.1838], ["N", 0.3333, 0.1667, 0.1838], ["N", 0.5, 0.5, 0.1838], ["N", 0.6667, 0.8333, 0.1838], ["N", 0.5, 0.0, 0.1838], ["N", 0.6667, 0.3333, 0.1838], ["N", 0.8333, 0.6667, 0.1838], ["N", 0.8333, 0.1667, 0.1838], ["Ga", 0.0, 0.5, 0.2265], ["Ga", 0.1667, 0.8333, 0.2265], ["Ga", 0.0, 0.0, 0.2265], ["Ga", 0.1667, 0.3333, 0.2265], ["Ga", 0.3333, 0.6667, 0.2265], ["Ga", 0.3333, 0.1667, 0.2265], ["Ga", 0.5, 0.5, 0.2265], ["Ga", 0.6667, 0.8333, 0.2265], ["Ga", 0.5, 0.0, 0.2265], ["Ga", 0.6667, 0.3333, 0.2265], ["Ga", 0.8333, 0.6667, 0.2265], ["Ga", 0.8333, 0.1667, 0.2265], ["N", 0.1667, 0.6667, 0.2405], ["N", 0.3333, 1.0, 0.2405], ["N", 0.1667, 0.1667, 0.2405], ["N", 0.3333, 0.5, 0.2405], ["N", 0.5, 0.8333, 0.2405], ["N", 0.5, 0.3333, 0.2405], ["N", 0.6667, 0.6667, 0.2405], ["N", 0.8333, 1.0, 0.2405], ["N", 0.6667, 0.1667, 0.2405], ["N", 0.8333, 0.5, 0.2405], ["N", 0.0, 0.8333, 0.2405], ["N", 1.0, 0.3333, 0.2405], ["H", 0.3333, 1.0, 0.2627], ["H", 0.1667, 0.1667, 0.2627], ["H", 0.3333, 0.5, 0.2627], ["H", 0.5, 0.8333, 0.2627], ["H", 0.6667, 0.6667, 0.2627], ["H", 0.6667, 0.1667, 0.2627], ["H", 0.8333, 0.5, 0.2627], ["H", 0.0, 0.8333, 0.2627], ["H", 1.0, 0.3333, 0.2627], ["O", 0.8544, 0.8691, 0.7035], ["O", 0.611, 0.0906, 0.8905], ["Y", 0.4537, 0.9244, 0.806], ["Y", 0.6907, 0.1549, 0.7408], ["O", 0.0014, 0.0123, 0.7978], ["Y", 0.6777, 0.9455, 0.8725], ["O", 0.0318, 0.0078, 0.9591], ["Y", 0.8545, 0.0907, 0.8098], ["O", 0.9139, 0.5728, 0.7926], ["O", 0.4192, 0.5253, 0.8463], ["Y", 0.1687, 0.6415, 0.6813], ["Y", 0.9124, 0.5703, 0.7446], ["O", 0.3488, 0.3156, 0.7133], ["O", 0.8676, 0.196, 0.6471], ["O", 0.516, 0.5519, 0.9613], ["O", 0.9948, 0.5211, 0.9599], ["O", 0.6647, 0.8412, 0.6537], ["O", 0.3101, 0.1267, 0.6505], ["O", 0.8395, 0.654, 0.654], ["Y", 0.4371, 0.097, 0.8684], ["O", 0.0024, 0.6503, 0.7018], ["O", 0.232, 0.8596, 0.7899], ["O", 0.5105, 0.0128, 0.9571], ["O", 0.1236, 0.5757, 0.8467], ["O", 0.1662, 0.665, 0.9079], ["Y", 0.3512, 0.6322, 0.7446], ["O", 0.7823, 0.8062, 0.8484], ["Y", 0.5305, 0.4134, 0.7432], ["Y", 0.9848, 0.9653, 0.8687], ["Y", 0.9678, 0.1301, 0.9316], ["O", 0.7969, 0.4323, 0.8606], ["O", 0.3625, 0.2155, 0.962], ["O", 0.0081, 0.4655, 0.654], ["Y", 0.6569, 0.7332, 0.9317], ["O", 0.5017, 0.7728, 0.9014], ["O", 0.0112, 0.2311, 0.6916], ["O", 0.8761, 0.2963, 0.8177], ["Y", 0.3318, 0.6322, 0.8684], ["Y", 0.7338, 0.3809, 0.8137], ["O", 0.9088, 0.1185, 0.8574], ["O", 0.6845, 0.5554, 0.8192], ["Y", 0.0349, 0.3211, 0.7346], ["Y", 0.2069, 0.0395, 0.8067], ["O", 0.8535, 0.1292, 0.76], ["Y", 0.1417, 0.77, 0.8692], ["Be", 0.2596, 0.2054, 0.7398], ["O", 0.1965, 0.9923, 0.7034], ["O", 0.6302, 0.3092, 0.767], ["Y", 0.225, 0.0583, 0.9332], ["Y", 0.5485, 0.648, 0.8061], ["Y", 0.1778, 0.16, 0.6827], ["Y", 0.2982, 0.3138, 0.8739], ["Y", 0.4972, 0.8558, 0.6822], ["Y", 0.7042, 0.1922, 0.9332], ["Y", 0.9894, 0.6898, 0.9366], ["Y", 0.3493, 0.4833, 0.6776], ["Y", 0.8119, 0.444, 0.679], ["O", 0.1345, 0.3128, 0.9591], ["Y", 0.0127, 0.8311, 0.6804], ["O", 0.7131, 0.5282, 0.7148], ["Y", 0.6797, 0.6709, 0.6834], ["O", 0.3415, 0.6608, 0.6532], ["O", 0.3263, 0.7956, 0.7158], ["O", 0.8057, 0.1169, 0.9619], ["Y", 0.1373, 0.6313, 0.8005], ["O", 0.1819, 0.8527, 0.9577], ["O", 0.4575, 0.9854, 0.6518], ["O", 0.249, 0.1335, 0.8482], ["O", 0.0592, 0.8518, 0.836], ["O", 0.2069, 0.4989, 0.7084], ["O", 0.4998, 0.6635, 0.7055], ["Be", 0.0137, 0.3086, 0.6609], ["O", 0.4831, 0.0332, 0.7615], ["O", 0.6218, 0.5646, 0.9053], ["O", 0.9521, 0.7515, 0.8925], ["O", 0.6566, 0.3194, 0.6515], ["O", 0.1069, 0.1566, 0.738], ["O", 0.4825, 0.1468, 0.8139], ["O", 0.3401, 0.1665, 0.7629], ["O", 0.8167, 0.6929, 0.9591], ["O", 0.5259, 0.5185, 0.6521], ["O", 0.0034, 0.0006, 0.653], ["O", 0.9195, 0.2984, 0.9125], ["Y", 0.3675, 0.839, 0.9294], ["O", 0.1692, 0.3319, 0.6497], ["Y", 0.1378, 0.4789, 0.9335], ["Y", 0.2547, 0.9185, 0.7421], ["O", 0.0055, 0.8075, 0.7542], ["O", 0.3636, 0.8637, 0.8509], ["O", 0.4306, 0.2554, 0.8989], ["O", 0.452, 0.5227, 0.7666], ["O", 0.81, 0.9309, 0.9076], ["Y", 0.9523, 0.3547, 0.8645], ["Be", 0.4859, 0.1684, 0.7777], ["Be", 0.3218, 0.9939, 0.6566], ["O", 0.1116, 0.5329, 0.7585], ["O", 0.3199, 0.6634, 0.9584], ["O", 0.1851, 0.8375, 0.6523], ["O", 0.1978, 0.4311, 0.8891], ["O", 0.1247, 0.1288, 0.9015], ["O", 0.6757, 0.3428, 0.9586], ["Y", 0.833, 0.032, 0.6768], ["O", 0.6431, 0.944, 0.824], ["Y", 0.883, 0.758, 0.8043], ["O", 0.7377, 0.7943, 0.7787], ["Y", 0.9124, 0.9476, 0.7499], ["Y", 0.7477, 0.6037, 0.8676], ["Y", 0.5299, 0.3899, 0.9375], ["O", 0.6678, 0.0214, 0.7048], ["O", 0.8534, 0.3582, 0.7218], ["O", 0.3754, 0.704, 0.7921], ["O", 0.2827, 0.9512, 0.8996]]}, "structure_after_r2scan": {"lattice_angstrom": [[9.567, 5.524, 0.0], [-9.567, 5.524, 0.0], [0.0, 0.0, 45.865]], "sites_fractional": [["Ga", 0.9994, 0.4906, 0.6126], ["Ga", 0.1668, 0.8287, 0.611], ["Ga", 0.0015, 0.9992, 0.6123], ["Ga", 0.1695, 0.3318, 0.6092], ["Ga", 0.3359, 0.664, 0.6124], ["Ga", 0.3329, 0.1637, 0.6111], ["Ga", 0.5056, 0.499, 0.6123], ["Ga", 0.6666, 0.8313, 0.6126], ["Ga", 0.4984, 0.9983, 0.6118], ["Ga", 0.6624, 0.326, 0.6129], ["Ga", 0.8333, 0.6606, 0.6132], ["Ga", 0.835, 0.1676, 0.6085], ["N", 0.1661, 0.6609, 0.5989], ["N", 0.3317, 0.996, 0.5968], ["N", 0.1665, 0.1633, 0.5972], ["N", 0.3386, 0.5003, 0.5978], ["N", 0.5005, 0.8315, 0.5984], ["N", 0.4988, 0.3307, 0.5978], ["N", 0.6708, 0.6669, 0.5984], ["N", 0.8336, 0.9962, 0.5979], ["N", 0.6642, 0.162, 0.5972], ["N", 0.8344, 0.4952, 0.5988], ["N", 0.9995, 0.8298, 0.5988], ["N", 0.0045, 0.3336, 0.5957], ["Ga", 0.1664, 0.6654, 0.5556], ["Ga", 0.3333, 0.9997, 0.5549], ["Ga", 0.1666, 0.1658, 0.5549], ["Ga", 0.3347, 0.5006, 0.5553], ["Ga", 0.5003, 0.8334, 0.5556], ["Ga", 0.4999, 0.3332, 0.5554], ["Ga", 0.6675, 0.667, 0.5557], ["Ga", 0.8333, 0.9988, 0.5553], ["Ga", 0.6656, 0.1662, 0.555], ["Ga", 0.8335, 0.4994, 0.5559], ["Ga", 0.9995, 0.8327, 0.5557], ["Ga", 0.0009, 0.3343, 0.5541], ["N", 0.0, 0.5, 0.5412], ["N", 0.1667, 0.8333, 0.5412], ["N", 0.0, 0.0, 0.5412], ["N", 0.1667, 0.3333, 0.5412], ["N", 0.3333, 0.6667, 0.5412], ["N", 0.3333, 0.1667, 0.5412], ["N", 0.5, 0.5, 0.5412], ["N", 0.6667, 0.8333, 0.5412], ["N", 0.5, 0.0, 0.5412], ["N", 0.6667, 0.3333, 0.5412], ["N", 0.8333, 0.6667, 0.5412], ["N", 0.8333, 0.1667, 0.5412], ["Ga", 0.0, 0.5, 0.4985], ["Ga", 0.1667, 0.8333, 0.4985], ["Ga", 0.0, 0.0, 0.4985], ["Ga", 0.1667, 0.3333, 0.4985], ["Ga", 0.3333, 0.6667, 0.4985], ["Ga", 0.3333, 0.1667, 0.4985], ["Ga", 0.5, 0.5, 0.4985], ["Ga", 0.6667, 0.8333, 0.4985], ["Ga", 0.5, 0.0, 0.4985], ["Ga", 0.6667, 0.3333, 0.4985], ["Ga", 0.8333, 0.6667, 0.4985], ["Ga", 0.8333, 0.1667, 0.4985], ["N", 0.1667, 0.6667, 0.4845], ["N", 0.3333, 1.0, 0.4845], ["N", 0.1667, 0.1667, 0.4845], ["N", 0.3333, 0.5, 0.4845], ["N", 0.5, 0.8333, 0.4845], ["N", 0.5, 0.3333, 0.4845], ["N", 0.6667, 0.6667, 0.4845], ["N", 0.8333, 1.0, 0.4845], ["N", 0.6667, 0.1667, 0.4845], ["N", 0.8333, 0.5, 0.4845], ["N", 0.0, 0.8333, 0.4845], ["N", 1.0, 0.3333, 0.4845], ["Ga", 0.1667, 0.6667, 0.4419], ["Ga", 0.3333, 1.0, 0.4419], ["Ga", 0.1667, 0.1667, 0.4419], ["Ga", 0.3333, 0.5, 0.4419], ["Ga", 0.5, 0.8333, 0.4419], ["Ga", 0.5, 0.3333, 0.4419], ["Ga", 0.6667, 0.6667, 0.4419], ["Ga", 0.8333, 1.0, 0.4419], ["Ga", 0.6667, 0.1667, 0.4419], ["Ga", 0.8333, 0.5, 0.4419], ["Ga", 0.0, 0.8333, 0.4419], ["Ga", 1.0, 0.3333, 0.4419], ["N", 0.0, 0.5, 0.4279], ["N", 0.1667, 0.8333, 0.4279], ["N", 0.0, 0.0, 0.4279], ["N", 0.1667, 0.3333, 0.4279], ["N", 0.3333, 0.6667, 0.4279], ["N", 0.3333, 0.1667, 0.4279], ["N", 0.5, 0.5, 0.4279], ["N", 0.6667, 0.8333, 0.4279], ["N", 0.5, 0.0, 0.4279], ["N", 0.6667, 0.3333, 0.4279], ["N", 0.8333, 0.6667, 0.4279], ["N", 0.8333, 0.1667, 0.4279], ["Ga", 0.0, 0.5, 0.3852], ["Ga", 0.1667, 0.8333, 0.3852], ["Ga", 0.0, 0.0, 0.3852], ["Ga", 0.1667, 0.3333, 0.3852], ["Ga", 0.3333, 0.6667, 0.3852], ["Ga", 0.3333, 0.1667, 0.3852], ["Ga", 0.5, 0.5, 0.3852], ["Ga", 0.6667, 0.8333, 0.3852], ["Ga", 0.5, 0.0, 0.3852], ["Ga", 0.6667, 0.3333, 0.3852], ["Ga", 0.8333, 0.6667, 0.3852], ["Ga", 0.8333, 0.1667, 0.3852], ["N", 0.1667, 0.6667, 0.3713], ["N", 0.3333, 1.0, 0.3713], ["N", 0.1667, 0.1667, 0.3713], ["N", 0.3333, 0.5, 0.3713], ["N", 0.5, 0.8333, 0.3713], ["N", 0.5, 0.3333, 0.3713], ["N", 0.6667, 0.6667, 0.3713], ["N", 0.8333, 1.0, 0.3713], ["N", 0.6667, 0.1667, 0.3713], ["N", 0.8333, 0.5, 0.3713], ["N", 0.0, 0.8333, 0.3713], ["N", 1.0, 0.3333, 0.3713], ["H", 0.3333, 1.0, 0.349], ["H", 0.1667, 0.1667, 0.349], ["H", 0.3333, 0.5, 0.349], ["H", 0.5, 0.8333, 0.349], ["H", 0.6667, 0.6667, 0.349], ["H", 0.6667, 0.1667, 0.349], ["H", 0.8333, 0.5, 0.349], ["H", 0.0, 0.8333, 0.349], ["H", 1.0, 0.3333, 0.349], ["Ga", 0.9966, 0.504, 0.9997], ["Ga", 0.1694, 0.8374, 0.9988], ["Ga", 0.0062, 0.0005, 0.9987], ["Ga", 0.1608, 0.3293, 0.9984], ["Ga", 0.3276, 0.6632, 0.998], ["Ga", 0.3368, 0.1757, 0.0014], ["Ga", 0.4964, 0.5076, 0.0007], ["Ga", 0.6677, 0.8389, 0.0088], ["Ga", 0.5007, 0.0059, 0.9975], ["Ga", 0.6689, 0.3379, 0.9996], ["Ga", 0.8282, 0.671, 0.999], ["Ga", 0.8311, 0.165, 0.0004], ["N", 0.1666, 0.6702, 0.0137], ["N", 0.3351, 0.0045, 0.0133], ["N", 0.1663, 0.1684, 0.0145], ["N", 0.3262, 0.4985, 0.0137], ["N", 0.4968, 0.8352, 0.0128], ["N", 0.505, 0.3432, 0.0142], ["N", 0.6653, 0.6705, 0.0155], ["N", 0.8394, 0.0022, 0.0147], ["N", 0.6653, 0.1688, 0.0137], ["N", 0.8312, 0.5056, 0.0138], ["N", 0.0003, 0.8327, 0.0134], ["N", 0.9959, 0.335, 0.0135], ["Ga", 0.1663, 0.6672, 0.056], ["Ga", 0.3332, 0.0003, 0.0559], ["Ga", 0.1666, 0.1674, 0.0564], ["Ga", 0.3315, 0.4993, 0.0561], ["Ga", 0.4965, 0.8334, 0.0567], ["Ga", 0.5012, 0.3347, 0.0565], ["Ga", 0.667, 0.6651, 0.0578], ["Ga", 0.837, 0.0026, 0.0575], ["Ga", 0.6661, 0.1671, 0.0561], ["Ga", 0.8332, 0.5006, 0.0561], ["Ga", 0.0004, 0.8332, 0.0559], ["Ga", 0.0001, 0.3342, 0.056], ["N", 0.0, 0.5, 0.0706], ["N", 0.1667, 0.8333, 0.0706], ["N", 0.0, 0.0, 0.0706], ["N", 0.1667, 0.3333, 0.0706], ["N", 0.3333, 0.6667, 0.0706], ["N", 0.3333, 0.1667, 0.0706], ["N", 0.5, 0.5, 0.0706], ["N", 0.6667, 0.8333, 0.0706], ["N", 0.5, 0.0, 0.0706], ["N", 0.6667, 0.3333, 0.0706], ["N", 0.8333, 0.6667, 0.0706], ["N", 0.8333, 0.1667, 0.0706], ["Ga", 0.0, 0.5, 0.1133], ["Ga", 0.1667, 0.8333, 0.1133], ["Ga", 0.0, 0.0, 0.1133], ["Ga", 0.1667, 0.3333, 0.1133], ["Ga", 0.3333, 0.6667, 0.1133], ["Ga", 0.3333, 0.1667, 0.1133], ["Ga", 0.5, 0.5, 0.1133], ["Ga", 0.6667, 0.8333, 0.1133], ["Ga", 0.5, 0.0, 0.1133], ["Ga", 0.6667, 0.3333, 0.1133], ["Ga", 0.8333, 0.6667, 0.1133], ["Ga", 0.8333, 0.1667, 0.1133], ["N", 0.1667, 0.6667, 0.1272], ["N", 0.3333, 1.0, 0.1272], ["N", 0.1667, 0.1667, 0.1272], ["N", 0.3333, 0.5, 0.1272], ["N", 0.5, 0.8333, 0.1272], ["N", 0.5, 0.3333, 0.1272], ["N", 0.6667, 0.6667, 0.1272], ["N", 0.8333, 1.0, 0.1272], ["N", 0.6667, 0.1667, 0.1272], ["N", 0.8333, 0.5, 0.1272], ["N", 0.0, 0.8333, 0.1272], ["N", 1.0, 0.3333, 0.1272], ["Ga", 0.1667, 0.6667, 0.1699], ["Ga", 0.3333, 1.0, 0.1699], ["Ga", 0.1667, 0.1667, 0.1699], ["Ga", 0.3333, 0.5, 0.1699], ["Ga", 0.5, 0.8333, 0.1699], ["Ga", 0.5, 0.3333, 0.1699], ["Ga", 0.6667, 0.6667, 0.1699], ["Ga", 0.8333, 1.0, 0.1699], ["Ga", 0.6667, 0.1667, 0.1699], ["Ga", 0.8333, 0.5, 0.1699], ["Ga", 0.0, 0.8333, 0.1699], ["Ga", 1.0, 0.3333, 0.1699], ["N", 0.0, 0.5, 0.1838], ["N", 0.1667, 0.8333, 0.1838], ["N", 0.0, 0.0, 0.1838], ["N", 0.1667, 0.3333, 0.1838], ["N", 0.3333, 0.6667, 0.1838], ["N", 0.3333, 0.1667, 0.1838], ["N", 0.5, 0.5, 0.1838], ["N", 0.6667, 0.8333, 0.1838], ["N", 0.5, 0.0, 0.1838], ["N", 0.6667, 0.3333, 0.1838], ["N", 0.8333, 0.6667, 0.1838], ["N", 0.8333, 0.1667, 0.1838], ["Ga", 0.0, 0.5, 0.2265], ["Ga", 0.1667, 0.8333, 0.2265], ["Ga", 0.0, 0.0, 0.2265], ["Ga", 0.1667, 0.3333, 0.2265], ["Ga", 0.3333, 0.6667, 0.2265], ["Ga", 0.3333, 0.1667, 0.2265], ["Ga", 0.5, 0.5, 0.2265], ["Ga", 0.6667, 0.8333, 0.2265], ["Ga", 0.5, 0.0, 0.2265], ["Ga", 0.6667, 0.3333, 0.2265], ["Ga", 0.8333, 0.6667, 0.2265], ["Ga", 0.8333, 0.1667, 0.2265], ["N", 0.1667, 0.6667, 0.2405], ["N", 0.3333, 1.0, 0.2405], ["N", 0.1667, 0.1667, 0.2405], ["N", 0.3333, 0.5, 0.2405], ["N", 0.5, 0.8333, 0.2405], ["N", 0.5, 0.3333, 0.2405], ["N", 0.6667, 0.6667, 0.2405], ["N", 0.8333, 1.0, 0.2405], ["N", 0.6667, 0.1667, 0.2405], ["N", 0.8333, 0.5, 0.2405], ["N", 0.0, 0.8333, 0.2405], ["N", 1.0, 0.3333, 0.2405], ["H", 0.3333, 1.0, 0.2627], ["H", 0.1667, 0.1667, 0.2627], ["H", 0.3333, 0.5, 0.2627], ["H", 0.5, 0.8333, 0.2627], ["H", 0.6667, 0.6667, 0.2627], ["H", 0.6667, 0.1667, 0.2627], ["H", 0.8333, 0.5, 0.2627], ["H", 0.0, 0.8333, 0.2627], ["H", 1.0, 0.3333, 0.2627], ["O", 0.8505, 0.8662, 0.7034], ["O", 0.598, 0.079, 0.891], ["Y", 0.4438, 0.92, 0.8061], ["Y", 0.6845, 0.1513, 0.7402], ["O", 0.9996, 0.0133, 0.7979], ["Y", 0.6648, 0.9348, 0.8728], ["O", 0.0266, 0.0046, 0.9591], ["Y", 0.8359, 0.0684, 0.8093], ["O", 0.9086, 0.5663, 0.7929], ["O", 0.419, 0.5263, 0.8477], ["Y", 0.1656, 0.6399, 0.6816], ["Y", 0.9077, 0.5652, 0.7449], ["O", 0.344, 0.3129, 0.714], ["O", 0.8679, 0.1933, 0.647], ["O", 0.5107, 0.5466, 0.9616], ["O", 0.989, 0.5197, 0.96], ["O", 0.6629, 0.8395, 0.6536], ["O", 0.309, 0.1238, 0.6506], ["O", 0.8377, 0.6528, 0.6541], ["Y", 0.4254, 0.0885, 0.8687], ["O", 0.9992, 0.6484, 0.7022], ["O", 0.2228, 0.8557, 0.7901], ["O", 0.5027, 0.0065, 0.9573], ["O", 0.1103, 0.5638, 0.8467], ["O", 0.1591, 0.6593, 0.9078], ["Y", 0.3472, 0.6301, 0.7449], ["O", 0.77, 0.7975, 0.8486], ["Y", 0.5253, 0.4129, 0.7438], ["Y", 0.9696, 0.9551, 0.8696], ["Y", 0.9602, 0.1245, 0.9316], ["O", 0.7819, 0.4218, 0.8602], ["O", 0.3562, 0.2098, 0.9623], ["O", 0.0057, 0.4634, 0.6541], ["Y", 0.6453, 0.7236, 0.9314], ["O", 0.4912, 0.7646, 0.9018], ["O", 0.0101, 0.2288, 0.6916], ["O", 0.8508, 0.2737, 0.818], ["Y", 0.3208, 0.6247, 0.8689], ["Y", 0.7228, 0.3734, 0.8131], ["O", 0.8909, 0.1041, 0.8571], ["O", 0.6799, 0.5542, 0.818], ["Y", 0.0301, 0.3175, 0.7349], ["Y", 0.203, 0.0403, 0.8074], ["O", 0.8452, 0.124, 0.7597], ["Y", 0.1287, 0.7606, 0.8691], ["Be", 0.2544, 0.2, 0.7398], ["O", 0.1869, 0.9924, 0.7052], ["O", 0.6228, 0.3049, 0.7666], ["Y", 0.2196, 0.0554, 0.9329], ["Y", 0.5501, 0.6588, 0.8076], ["Y", 0.1773, 0.1596, 0.6823], ["Y", 0.2956, 0.3113, 0.875], ["Y", 0.4947, 0.8525, 0.6822], ["Y", 0.6946, 0.1834, 0.9331], ["Y", 0.9824, 0.6871, 0.9366], ["Y", 0.3459, 0.4825, 0.678], ["Y", 0.8097, 0.4421, 0.6794], ["O", 0.1268, 0.3088, 0.9592], ["Y", 0.0095, 0.8294, 0.6807], ["O", 0.7075, 0.5242, 0.715], ["Y", 0.6767, 0.6679, 0.6835], ["O", 0.3382, 0.6587, 0.6533], ["O", 0.3227, 0.7939, 0.7157], ["O", 0.7991, 0.1123, 0.9621], ["Y", 0.1327, 0.6276, 0.8007], ["O", 0.1763, 0.849, 0.9578], ["O", 0.4562, 0.9824, 0.6515], ["O", 0.255, 0.1378, 0.8484], ["O", 0.0523, 0.8519, 0.8367], ["O", 0.203, 0.4976, 0.7087], ["O", 0.4967, 0.6621, 0.7054], ["Be", 0.0124, 0.3059, 0.6609], ["O", 0.4777, 0.0282, 0.7613], ["O", 0.6097, 0.5541, 0.9052], ["O", 0.9375, 0.7391, 0.8922], ["O", 0.6562, 0.3175, 0.6517], ["O", 0.1029, 0.1575, 0.7394], ["O", 0.4765, 0.1419, 0.8134], ["O", 0.3337, 0.1601, 0.763], ["O", 0.8102, 0.6882, 0.9593], ["O", 0.5211, 0.5162, 0.6522], ["O", 0.0021, 0.9989, 0.6531], ["O", 0.9097, 0.2906, 0.9121], ["Y", 0.3585, 0.8332, 0.9294], ["O", 0.1677, 0.3308, 0.6496], ["Y", 0.1275, 0.4725, 0.9332], ["Y", 0.2498, 0.915, 0.7427], ["O", 0.9943, 0.8004, 0.7549], ["O", 0.3493, 0.857, 0.8506], ["O", 0.4199, 0.2435, 0.9007], ["O", 0.4563, 0.5311, 0.767], ["O", 0.8, 0.9235, 0.908], ["Y", 0.9343, 0.3409, 0.8636], ["Be", 0.4793, 0.1634, 0.7773], ["Be", 0.3212, 0.991, 0.6553], ["O", 0.106, 0.529, 0.7588], ["O", 0.3122, 0.658, 0.9583], ["O", 0.183, 0.8365, 0.6525], ["O", 0.1915, 0.4246, 0.8897], ["O", 0.1156, 0.1222, 0.9012], ["O", 0.6706, 0.3362, 0.9588], ["Y", 0.8308, 0.0296, 0.6769], ["O", 0.6226, 0.9176, 0.8245], ["Y", 0.8817, 0.7554, 0.8037], ["O", 0.7401, 0.8084, 0.7806], ["Y", 0.9109, 0.9485, 0.7497], ["Y", 0.7325, 0.5934, 0.8668], ["Y", 0.524, 0.3834, 0.9383], ["O", 0.6647, 0.0199, 0.7043], ["O", 0.8496, 0.3545, 0.7218], ["O", 0.3664, 0.7006, 0.792], ["O", 0.2688, 0.9417, 0.8994]]}, "definitions": "The barrier for holes is the channel's valence edge less the insulator's, and that for electrons is the insulator's conduction edge less the channel's. By our own rule, the glass's valence edge passes over one filled level for every 20 anions, which in oxides usually puts it 0.2 to 0.7 eV under the highest, and with nitrogen can put it further. Its conduction edge passes over up to as many empty levels that are spread over fewer than ten atoms.", "run_times": ["r²SCAN and HSE06 on the channel's crystal (4 atoms): 11 s on 16 vCPUs (Intel Xeon).", "melt, quench and vibrations of the glass with PET-MAD, 6 runs (98 atoms): 965 to 1,027 s each on 4 vCPUs (Intel Xeon).", "r²SCAN relaxation of the glass in the DFT code, 6 runs (98 atoms): 163 to 1,321 s each on 16 vCPUs (AMD EPYC, Intel Xeon).", "levels of the glass in the DFT code, once with HSE06 and twice with dielectric-dependent PBE0, 6 runs (98 atoms): 182 to 1,162 s each on 16 vCPUs (AMD EPYC, Intel Xeon).", "melt and quench of the insulator on the channel with PET-MAD, 10 runs (280 atoms): 864 to 1,283 s each on 16 vCPUs (AMD EPYC, Intel Xeon).", "r²SCAN relaxation of the stack in the DFT code, 10 runs (370 atoms): 314 to 1,028 s each on 16 vCPUs (AMD EPYC, Intel Xeon)."]}